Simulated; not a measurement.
{"formula": "Mn5SnO12", "space_group": "C2/m", "property": "refractive index and optical absorption", "method": {"name": "r²SCAN+U+rVV10 by independent particles, moved to HSE06's gap, without excitons, local fields, phonons or spin–orbit coupling", "program": "dft", "known_error": "We have no test on magnets, and in our tests on 54 other crystals with direct gaps over 1.2 eV, it missed the refractive index measured below the gap by 3% on average."}, "notes": ["In a magnet one shift for all transitions is crude, and those within an ion's own shell, which colour many such crystals, are missing. Local fields would lower the index and the absorption most for light polarised perpendicular to its layers. In our tests on four layered semiconductors, that index less the one within the layers was 0.2 to 0.6 too high, so a large birefringence may be half the real one, and a small one many times too small or of the wrong sign.", "The onsets share the error of HSE06's gap. In our tests on 44 magnetic insulators of 3d metals, HSE06 missed the measured gap, mostly an edge of absorption, by 0.7 eV on average, and was usually too wide.", "Coordinates of k are in the reciprocal axes of the conventional cell.", "The remaining notes are on the crystal's structure and ground state.", "In our tests on oxides, the gap in r²SCAN with a U missed measured ones by 0.5 eV on average, and was about as often too wide as too narrow.", "r²SCAN+U+rVV10 can choose the wrong magnetic order, or give one to a crystal that really has none."], "values": {"refractive_index_at_long_wavelengths": 2.42, "electronic_permittivity": 5.88, "refractive_index_at_589_nm": 2.58, "refractive_index_at_589_nm_by_polarisation": {"perpendicular to the ab plane": 2.19, "along a": 2.75, "along b": 2.75}, "birefringence_at_long_wavelengths": 0.484, "birefringence_at_589_nm": 0.564, "abbe_number": 12, "onset_of_direct_absorption_at_1_per_μm_eV": 3.27, "onset_above_band_gap_eV": 0.24, "onset_of_direct_absorption_at_10_per_μm_eV": 3.51, "direct_absorption_at_589_nm_per_μm": 0, "efficiency_of_an_ideal_solar_cell_0.5_μm_thick_by_direct_absorption_percent": 2.3}, "structure": {"cell": {"a": 5.066, "b": 8.775, "c": 8.939, "beta": 100.89}, "sites": [["Mn", "2a", 0, 0, 0], ["Mn", "4g", 0, 0.3331, 0], ["Mn", "4h", 0, 0.1667, 0.5], ["Sn", "2d", 0, 0.5, 0.5], ["O", "4i", 0.1824, 0, 0.6121], ["O", "4i", 0.3687, 0, 0.1058], ["O", "8j", 0.1319, 0.1666, 0.8955], ["O", "8j", 0.2149, 0.3225, 0.6121]], "relaxed_in": "r²SCAN+U+rVV10 (U = 1.7 eV on Mn)", "starting_structure": "a calculated one from the Alexandria database"}, "ground_state": {"method": "r²SCAN+U+rVV10", "program": "dft", "energy_above_hull_meV_per_atom": 140, "magnetic_order": "ferromagnetic"}, "notes_on_the_results": {"notes": ["Every transition is moved up by 1.13 eV, which makes the least direct gap 3.23 eV, as in HSE06. The band gap in HSE06 is 3.02 eV, and without phonons nothing is absorbed between the two. The calculated cell is nearly 3 copies of a smaller one, whose bands it folds together, so the least direct gap here may be an indirect gap of that smaller cell.", "The transition across r²SCAN+U+rVV10's least direct gap, at a point near k = (0.59, 0.01, 0.11) in this cell's folded zone, is weak: its Kane energy 2|p|²/m is 0.02 eV, as a mean over polarisations. The first transition at that point whose mean Kane energy is 1 eV or more lies 1.59 eV higher.", "The polarisations' onsets lie close together: their spread, from where one reaches 1 per μm to where all do, is 0.05 eV.", "Up to 10 eV, the mean ε₂, smoothed by 0.1 eV, has peaks of 7.7 at 4.4 eV, 10 at 5.2 eV and 6.9 at 6.2 eV.", "Sunlight (AM1.5G) offers 1.7 mA/cm² above the band gap of 3.02 eV, of which a film 500 nm thick on a mirror, with no reflection at its front, absorbs 0.9 by direct transitions. With only the radiative loss of a perfect absorber with that gap, a film's efficiency would be 2.3%."]}, "run_times": {"this_property": ["HSE06 single point with band energies (18 atoms, 45 k-points, bands at 9 k-points, spin-polarised): 41 s on 16 vCPUs (AMD EPYC).", "r²SCAN+U+rVV10 single point with independent-particle optics (18 atoms, 240 k-points, 160 bands, k·p interpolation between the k-points, spin-polarised): 87 s on 16 vCPUs (AMD EPYC).", "r²SCAN+U+rVV10 single point with independent-particle optics (18 atoms, 240 k-points, 1 k-point for the optics, 50 empty bands, spin-polarised): 59 s on 16 vCPUs (AMD EPYC).", "Together these used 50 vCPU-minutes."]}}